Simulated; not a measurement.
{"formula": "SrPt(BO3)2", "space_group": "R-3", "property": "effective masses", "method": {"name": "r²SCAN without spin–orbit coupling or phonons, as the bare bands' conductivity masses, averaged over each edge's carriers at 300 K", "program": "The DFT code and BoltzTraP2 26.3.1", "known_error": "We have no test on the edges of a gap that may lie between d levels, whose masses depend strongly on the functional."}, "notes": ["A carrier's mass is the harmonic mean over directions.", "The distance to the next band is the least at one k-point, among the states within 0.1 eV of the edge.", "Coordinates of k are in the reciprocal axes of the conventional cell.", "The remaining notes are on the crystal's structure and ground state.", "In our tests on compounds of Rh, Ir, Pd, Pt or Au with oxygen or a halogen, the gap in r²SCAN was typically 30 to 50% narrower than HSE06's, which may itself be too wide."], "structure": {"cell": {"a": 4.86, "c": 16.907}, "sites": [["Sr", "3a", 0, 0, 0], ["Pt", "3b", 0, 0, 0.5], ["B", "6c", 0, 0, 0.23], ["O", "18f", 0.0338, 0.405, 0.9023]], "relaxed_in": "r²SCAN", "starting_structure": "a calculated one, made by putting other elements into a structure from the Materials Project or the Crystallography Open Database and relaxing it with the learned potential PET-OMat"}, "values": {"electron_mass_mₑ": 2.6, "electron_masses_by_direction_mₑ": {"in the ab plane": 2.3, "along c": 3.8}, "electron_density_of_states_mass_mₑ": 6.1, "effective_density_of_conduction_states_at_300_K_per_cm3": 3.8e+20, "conduction_bottom_at": "zone-boundary point k = (0, 0.5, 1)", "distance_to_the_next_conduction_band_eV": 0.4, "hole_mass_mₑ": 2.5, "hole_masses_by_direction_mₑ": {"in the ab plane": 2.5, "along c": 2.4}, "hole_density_of_states_mass_mₑ": 8.2, "effective_density_of_valence_states_at_300_K_per_cm3": 5.8e+20, "valence_top_at": "zone-boundary point k = (0.5, 0, 0.5)", "distance_to_the_next_valence_band_eV": 0.19}, "ground_state": {"method": "r²SCAN", "program": "dft", "energy_above_hull_meV_per_atom": 17, "magnetic_order": "none"}, "run_times": {"this_property": ["r²SCAN single point with band energies, 2 runs (10 atoms, 81 k-points): 9 s (bands at 76 k-points) and 11 s (bands at 114 k-points) on 4 vCPUs (AMD EPYC).", "r²SCAN single point with band energies, 3 runs (10 atoms, 81 k-points): from 8 s to 9 s (both of those: bands at 320 k-points) on 16 vCPUs (AMD EPYC), summing to 26 s.", "BoltzTraP2, band interpolation and Boltzmann transport (10 atoms, 5 bands, 438 irreducible k-points): 14 s on 4 vCPUs (AMD EPYC).", "Together these used 9.2 vCPU-minutes."]}}